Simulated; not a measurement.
{"material": "amorphous SiO₂/largely crystalline HfO₂ with an oxide layer of 50% Ga and 50% Ti", "family": "dipole layers between amorphous silica and largely crystalline hafnia", "design": {"dopant": "Ga", "codopant": "Ti", "share": 50}, "added_cations_1e14_per_cm2": {"Ga": 3.63, "Ti": 3.63}, "method": "Learned potentials made this structure. NEP89 quenched the two films, and PET-MAD relaxed them, and then, with every mass set to 25 u, melted the middle of the stack at 5000 K, held it at 3200 K for 4.5 ps, cooled it to 1400 K in 9 ps and then to 100 K, and relaxed it. r²SCAN at 500 eV (PAW, Γ point, dipole correction) then relaxed it for up to 12 steps, towards 0.12 eV/Å. Atoms tagged 0 stayed where the potentials put them, and those tagged 2 moved as one body. The undoped stacks' and crystalline oxides' values were calculated beforehand in the DFT code, with the same PAW files. A threshold shift is the vacuum step of a blank, which is the same stack with a layer of HfO₂, less this stack's.", "check_against_measurements": "This method missed its check: for six elements, differences between mean shifts were 0.32 V off, where 0.25 was allowed and predicting no change gives 0.44. That supports a large change's direction, and not its size. The other quantities are unchecked. No measured shift was compared for Ga. Measured with Ti alone, in other stacks: about +0.25 V for 1 nm of its oxide (Maeng et al., Applied Physics Letters 96, 082905, 2010).", "limits": "There is no silicon channel, gate metal or fixed charge, and the layer was put at the interface by hand. The potentials have no explicit long-range electrostatics. PET-MAD's energies favour large dipoles more than r²SCAN's do, so it probably exaggerates differences between layers. The slab's free faces can set its gap. The melt's height is fixed by an assumed volume for each oxide, which the added thickness mostly repeats.", "note": "This is one small glass. Its step scatters from glass to glass by 0.6 to 1.2 V, depending on the layer, so only the mean of many is a prediction. A state's shares are as the DFT code divides it among the atoms, and another division would give other shares.", "zero_of_the_shifts": "The blank only adds HfO₂ to HfO₂, which should shift nothing, yet its vacuum step lies 0.26 ± 0.05 V from that of the stack with no layer, for an unknown cause. So the zero of these shifts is unsure by about that much, and those from the blank were mostly more negative than the measured ones.", "threshold_shift_of_all_cells_V": {"mean": 0.102, "standard_error": 0.063, "cells": 127, "mean_from_the_stack_with_no_layer": 0.364}, "r2SCAN": {"vacuum_step_hafnia_less_silica_eV": -1.669, "slab_gap_eV": 3.029, "highest_filled_state_shares": {"O": 0.94, "Si": 0.0, "Hf": 0.05, "Ti": 0.0, "Ga": 0.0}, "lowest_empty_state_shares": {"O": 0.19, "Si": 0.0, "Hf": 0.02, "Ti": 0.77, "Ga": 0.02}, "threshold_shift_V": 0.873, "largest_force_left_eV_per_angstrom": 0.107, "dopants": {"Ga": {"effective_coordination_number": 3.91, "oxygen_bond_angstrom": 1.836, "share_of_its_oxygens_on_Si": 0.47, "share_of_its_oxygens_on_Hf": 0.33}, "Ti": {"effective_coordination_number": 4.67, "oxygen_bond_angstrom": 1.897, "share_of_its_oxygens_on_Si": 0.24, "share_of_its_oxygens_on_Hf": 0.71}}, "Si_O_Si_bridges": 43, "oxygens_on_one_Si": 10, "O_O_bonds": 0}, "structure_from_the_learned_potentials": {"cell_angstrom": [10.5, 10.5, 29.0], "elements": "O Si O O Si O O O Si O O O Si Si O O Si O O Si Si Si O O O O O O O Si Si O O Si O Si Si O Si O O O O O O O Si O O Si O Si O Si O Si O O O Si O O O Si O O Si Si O O O O O O Hf O O Hf O Hf O Hf O O Hf O O O O O O Hf O O Hf Hf O O Hf O Hf O O O O O O Hf Hf Hf O Hf O Hf Hf O Hf O O O O Hf O O O Hf Hf O O Hf O O O Hf O O Hf O O O Hf O O O Ti O O O O Ti Ga Ti Ga Ti O O O O O O O O O Ga O Ga", "tags": "1110100111100111100000000110110111001101000010001111101001101001000010112221222212112121221121211111221121111122211211221122122112221211122212211111111111111111111111", "positions_angstrom": [[0.538, 8.223, 12.921], [8.485, 9.641, 12.108], [5.955, 6.168, 9.206], [5.727, 4.44, 7.495], [4.477, 7.492, 12.124], [9.86, 3.636, 6.096], [4.069, 10.345, 7.834], [9.663, 6.255, 11.53], [1.556, 1.531, 14.219], [7.004, 3.99, 9.928], [7.312, 5.701, 12.435], [3.89, 1.062, 5.492], [5.192, 7.603, 6.28], [6.147, 0.984, 11.124], [0.813, 4.848, 10.067], [3.202, 5.797, 9.302], [1.609, 6.11, 9.453], [2.062, 2.992, 5.844], [9.553, 6.292, 6.254], [6.739, 4.906, 8.653], [4.602, 10.347, 6.289], [10.162, 10.208, 6.722], [0.714, 2.523, 8.032], [4.682, 3.587, 5.408], [3.867, 2.398, 7.75], [7.617, 7.521, 10.439], [1.854, 1.478, 12.618], [0.279, 1.008, 5.924], [8.864, 2.202, 9.343], [8.452, 8.592, 9.54], [3.622, 2.554, 6.131], [1.438, 7.389, 10.439], [7.214, 2.144, 11.518], [8.21, 6.872, 11.807], [6.201, 0.14, 6.456], [4.479, 6.776, 9.123], [1.632, 8.303, 11.771], [0.58, 1.44, 10.445], [4.22, 1.172, 8.776], [3.097, 1.248, 9.976], [7.399, 4.626, 5.52], [4.439, 8.884, 5.582], [8.222, 4.952, 7.967], [5.248, 6.187, 5.485], [5.653, 1.164, 9.567], [1.017, 6.368, 7.961], [5.783, 4.693, 5.903], [9.318, 7.638, 8.589], [1.033, 4.692, 12.623], [10.461, 4.851, 11.454], [1.938, 9.785, 11.22], [1.952, 0.884, 11.086], [8.252, 8.159, 12.806], [8.778, 4.847, 6.42], [4.826, 0.886, 12.058], [7.301, 9.563, 6.959], [8.658, 9.953, 6.18], [9.294, 10.432, 13.243], [2.961, 7.787, 12.559], [10.303, 7.266, 7.345], [7.03, 10.164, 11.546], [10.142, 0.188, 8.276], [4.367, 7.405, 7.65], [8.146, 3.03, 10.543], [7.586, 9.566, 8.562], [0.325, 8.695, 6.691], [10.347, 1.604, 9.043], [0.586, 2.57, 6.416], [9.311, 3.709, 11.418], [6.732, 8.081, 6.557], [9.281, 9.437, 10.672], [4.543, 7.647, 10.522], [8.73, 9.43, 21.578], [5.231, 6.708, 21.777], [1.731, 8.182, 23.163], [6.711, 7.924, 19.486], [3.472, 1.786, 23.587], [10.477, 0.345, 22.057], [5.224, 4.178, 21.581], [10.477, 5.594, 22.064], [3.614, 8.09, 19.18], [5.233, 8.181, 23.168], [3.546, 5.544, 19.99], [0.75, 3.052, 19.065], [6.978, 0.344, 22.064], [9.442, 4.305, 17.297], [6.976, 1.783, 23.592], [5.756, 2.492, 18.754], [10.481, 9.477, 23.53], [1.728, 6.707, 21.775], [3.018, 2.047, 17.299], [8.762, 4.424, 19.311], [1.727, 1.458, 21.771], [6.714, 0.824, 14.108], [8.725, 2.93, 23.168], [1.962, 9.038, 19.523], [10.235, 8.574, 15.973], [1.055, 0.135, 14.912], [7.19, 1.247, 18.41], [2.154, 10.109, 17.647], [1.725, 2.93, 23.164], [6.984, 9.477, 23.54], [3.253, 3.071, 19.747], [0.299, 8.272, 18.587], [3.48, 7.038, 23.587], [0.56, 0.202, 19.572], [10.366, 1.558, 16.982], [5.02, 4.149, 19.418], [0.038, 10.119, 17.34], [3.862, 0.26, 16.556], [10.477, 1.783, 23.588], [3.478, 5.594, 22.062], [8.73, 6.708, 21.776], [2.08, 1.616, 19.034], [1.774, 4.646, 19.511], [8.727, 1.461, 21.775], [10.334, 6.672, 17.03], [6.294, 6.766, 15.337], [3.483, 9.48, 23.538], [10.482, 7.035, 23.591], [8.438, 2.514, 19.172], [8.558, 8.393, 19.409], [5.236, 9.428, 21.582], [5.228, 1.457, 21.778], [6.913, 5.035, 19.825], [8.732, 8.181, 23.165], [6.978, 5.593, 22.065], [10.451, 5.443, 20.009], [8.785, 6.684, 18.309], [3.478, 0.344, 22.061], [6.968, 4.226, 23.542], [1.734, 9.429, 21.577], [3.534, 7.267, 15.87], [5.225, 2.932, 23.166], [6.863, 0.076, 19.999], [5.314, 10.205, 17.778], [5.225, 9.201, 19.51], [8.719, 4.18, 21.584], [6.982, 7.034, 23.592], [1.725, 4.179, 21.581], [6.577, 5.187, 14.154], [10.47, 4.226, 23.538], [3.474, 4.229, 23.539], [3.374, 0.134, 19.962], [4.854, 7.651, 14.74], [0.489, 2.767, 14.696], [5.327, 3.689, 14.661], [8.642, 9.888, 18.107], [4.503, 9.622, 14.999], [9.464, 2.903, 16.165], [10.43, 9.316, 14.202], [3.897, 3.156, 15.96], [5.304, 10.357, 13.459], [6.688, 2.26, 15.084], [7.941, 3.741, 14.786], [4.816, 6.279, 13.237], [7.903, 1.843, 16.476], [2.651, 4.483, 15.335], [1.588, 5.865, 17.769], [0.027, 5.776, 15.308], [5.245, 1.772, 16.193], [3.052, 1.765, 14.859], [4.294, 4.531, 17.39], [3.074, 5.749, 16.689], [5.391, 8.567, 12.949], [1.03, 4.604, 14.389]]}, "structure_after_r2SCAN": {"cell_angstrom": [10.5, 10.5, 29.0], "elements": "O Si O O Si O O O Si O O O Si Si O O Si O O Si Si Si O O O O O O O Si Si O O Si O Si Si O Si O O O O O O O Si O O Si O Si O Si O Si O O O Si O O O Si O O Si Si O O O O O O Hf O O Hf O Hf O Hf O O Hf O O O O O O Hf O O Hf Hf O O Hf O Hf O O O O O O Hf Hf Hf O Hf O Hf Hf O Hf O O O O Hf O O O Hf Hf O O Hf O O O Hf O O Hf O O O Hf O O O Ti O O O O Ti Ga Ti Ga Ti O O O O O O O O O Ga O Ga", "tags": "1110100111100111100000000110110111001101000010001111101001101001000010112221222212112121221121211111221121111122211211221122122112221211122212211111111111111111111111", "positions_angstrom": [[0.49, 8.297, 12.867], [8.428, 9.656, 12.083], [5.946, 6.156, 9.218], [5.727, 4.44, 7.495], [4.428, 7.534, 12.104], [9.86, 3.636, 6.096], [4.069, 10.345, 7.834], [9.639, 6.285, 11.496], [1.51, 1.643, 14.16], [7.011, 3.994, 9.928], [7.293, 5.708, 12.388], [3.89, 1.062, 5.492], [5.192, 7.603, 6.28], [6.148, 1.023, 11.09], [0.794, 4.867, 10.033], [3.196, 5.807, 9.32], [1.606, 6.127, 9.444], [2.062, 2.992, 5.844], [9.553, 6.292, 6.254], [6.739, 4.906, 8.653], [4.602, 10.347, 6.289], [10.162, 10.208, 6.722], [0.714, 2.523, 8.032], [4.682, 3.587, 5.408], [3.867, 2.398, 7.75], [7.59, 7.536, 10.41], [1.845, 1.541, 12.575], [0.279, 1.008, 5.924], [8.873, 2.218, 9.328], [8.449, 8.594, 9.527], [3.622, 2.554, 6.131], [1.395, 7.431, 10.391], [7.251, 2.136, 11.495], [8.182, 6.888, 11.772], [6.201, 0.14, 6.456], [4.479, 6.776, 9.123], [1.604, 8.322, 11.735], [0.572, 1.41, 10.439], [4.22, 1.172, 8.776], [3.097, 1.257, 9.962], [7.399, 4.626, 5.52], [4.439, 8.884, 5.582], [8.222, 4.952, 7.967], [5.248, 6.187, 5.485], [5.662, 1.186, 9.536], [1.017, 6.368, 7.961], [5.783, 4.693, 5.903], [9.318, 7.638, 8.589], [1.05, 4.778, 12.561], [10.449, 4.887, 11.416], [2.004, 9.804, 11.239], [1.961, 0.899, 11.072], [8.196, 8.172, 12.781], [8.778, 4.847, 6.42], [4.822, 1.005, 12.017], [7.301, 9.563, 6.959], [8.658, 9.953, 6.18], [9.217, 10.474, 13.208], [2.892, 7.708, 12.519], [10.303, 7.266, 7.345], [6.975, 10.171, 11.516], [10.142, 0.188, 8.276], [4.367, 7.405, 7.65], [8.164, 3.042, 10.53], [7.586, 9.566, 8.562], [0.325, 8.695, 6.691], [10.347, 1.604, 9.043], [0.586, 2.57, 6.416], [9.324, 3.723, 11.41], [6.732, 8.081, 6.557], [9.252, 9.449, 10.665], [4.533, 7.672, 10.505], [8.674, 9.573, 21.454], [5.174, 6.85, 21.653], [1.675, 8.324, 23.039], [6.649, 8.084, 19.369], [3.416, 1.928, 23.463], [10.421, 0.488, 21.933], [5.167, 4.321, 21.456], [10.421, 5.737, 21.94], [3.554, 8.251, 19.032], [5.176, 8.324, 23.043], [3.488, 5.693, 19.864], [0.691, 3.204, 18.929], [6.922, 0.486, 21.94], [9.382, 4.47, 17.198], [6.92, 1.926, 23.468], [5.707, 2.65, 18.624], [10.424, 9.619, 23.406], [1.672, 6.85, 21.651], [3.014, 2.188, 17.231], [8.709, 4.57, 19.205], [1.671, 1.6, 21.647], [6.692, 0.904, 14.056], [8.668, 3.073, 23.044], [1.901, 9.182, 19.398], [10.176, 8.683, 15.892], [0.988, 0.252, 14.854], [7.14, 1.398, 18.298], [2.081, 10.26, 17.54], [1.668, 3.072, 23.04], [6.927, 9.62, 23.416], [3.198, 3.221, 19.648], [0.232, 8.418, 18.484], [3.424, 7.18, 23.463], [0.501, 0.35, 19.461], [10.306, 1.709, 16.878], [4.975, 4.299, 19.304], [-0.032, 10.273, 17.224], [3.793, 0.398, 16.472], [10.42, 1.925, 23.464], [3.422, 5.737, 21.938], [8.673, 6.85, 21.652], [2.024, 1.777, 18.937], [1.718, 4.787, 19.393], [8.671, 1.603, 21.651], [10.268, 6.804, 16.931], [6.308, 6.903, 15.312], [3.426, 9.622, 23.414], [10.425, 7.178, 23.467], [8.376, 2.663, 19.067], [8.494, 8.541, 19.289], [5.179, 9.571, 21.458], [5.172, 1.599, 21.654], [6.858, 5.18, 19.713], [8.675, 8.324, 23.041], [6.921, 5.735, 21.941], [10.401, 5.597, 19.887], [8.713, 6.835, 18.198], [3.421, 0.486, 21.937], [6.912, 4.368, 23.417], [1.678, 9.571, 21.453], [3.508, 7.393, 15.775], [5.168, 3.074, 23.042], [6.807, 0.23, 19.884], [5.265, 10.361, 17.666], [5.162, 9.356, 19.389], [8.662, 4.323, 21.459], [6.926, 7.176, 23.468], [1.668, 4.321, 21.457], [6.554, 5.314, 14.129], [10.414, 4.368, 23.414], [3.417, 4.371, 23.414], [3.324, 0.272, 19.846], [4.87, 7.794, 14.716], [0.453, 2.883, 14.607], [5.304, 3.824, 14.592], [8.58, 10.04, 17.987], [4.482, 9.751, 14.951], [9.407, 3.061, 16.07], [10.395, 9.402, 14.136], [3.88, 3.289, 15.871], [5.26, 10.469, 13.414], [6.653, 2.364, 14.991], [7.918, 3.86, 14.728], [4.847, 6.372, 13.234], [7.856, 1.978, 16.382], [2.617, 4.612, 15.256], [1.534, 6.008, 17.657], [-0.013, 5.894, 15.216], [5.199, 1.889, 16.075], [3.0, 1.881, 14.803], [4.253, 4.67, 17.28], [3.026, 5.886, 16.596], [5.278, 8.679, 12.898], [1.009, 4.724, 14.322]]}, "run_times": ["melt and quench of 2 cells with the learned potential PET-MAD, 64 runs (166 atoms): 3,446 to 5,649 s each on 4 vCPUs (AMD EPYC).", "r²SCAN relaxation, 128 runs (166 atoms): 92 to 744 s each on 16 vCPUs (AMD EPYC, Intel Xeon).", "HSE06 single point, 4 runs (166 atoms): 446 to 1,304 s each on 16 vCPUs (AMD EPYC, Intel Xeon)."]}